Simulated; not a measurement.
{"formula": "La2HfN2Te2", "space_group": "I4/mmm", "property": "large polarons", "method": {"name": "r²SCAN, by Fröhlich's model and Feynman's solution of it, from the band masses, the Born charges and the vibrations at Γ", "program": "dft", "known_error": "In our tests on six simple semiconductors and halides, the electrons' coupling lay within 20% of the value that follows from measurements in five (listed by Devreese, arXiv:cond-mat/0004497) and was half of it in CuCl (whose measured phonon we took from memory), and holes, edges of d or f bands and compounds of Pb, Bi or Po weren't tested."}, "notes": ["Spin–orbit coupling is left out. Where an edge is made of the levels of Hf or Te, other than s levels, it can change that carrier's mass severalfold, and the other values change with the mass.", "Masses are in electron masses, at the polar phonons' energy from each band edge, and α is the Fröhlich coupling. The model leaves out short-range forces, which can trap a carrier whatever its α.", "The remaining notes are on the crystal's structure and ground state.", "With spin–orbit coupling a gap in r²SCAN is usually too narrow, so it needn't be nearer the real one than the gap without."], "caution": "Some of these results are doubtful; see the notes after them.", "values": {"electron_frohlich_coupling": 1.36, "electron_polaron_binding_meV": 47, "electron_polaron_mass_m_e": 0.54, "hole_frohlich_coupling": 1.23, "hole_polaron_binding_meV": 46, "hole_polaron_mass_m_e": 0.57, "mean_longitudinal_polar_phonon_meV": 37}, "structure": {"cell": {"a": 4.319, "c": 17.189}, "sites": [["La", "4e", 0, 0, 0.3997], ["Hf", "2a", 0, 0, 0], ["N", "4c", 0, 0.5, 0], ["Te", "4e", 0, 0, 0.1747]], "relaxed_in": "r²SCAN", "starting_structure": "a calculated one from the Alexandria database"}, "ground_state": {"method": "r²SCAN", "program": "dft", "energy_above_hull_meV_per_atom": 73, "magnetic_order": "none"}, "notes_on_the_results": {"notes": ["ε∞ is 10.05 and ε₀ is too large to be sure of, and 1/ε∞ − 1/ε₀, as a mean over directions, is 0.0965. The longitudinal polar modes that screen most lie between 22 and 69 meV. One mean stands for them only roughly.", "Electrons, at Γ: the conductivity mass is 0.37, and α uses ⟨√m⟩² = 0.48. Summed over the polar modes, α is 1.36, and with a mean phonon of 34 meV the length √(ħ/2mω) is 15.2 Å. The polaron is bound by 47.0 meV, and its mass is 0.54. With the band's anisotropy, the coupling is taken to add to the polaron's mass as α = 1.98 would in a round band. By direction and band, the masses run from about 0.23 to 5.3 or more, so one mass stands for them only roughly. At 0.37 Å⁻¹ from this edge the band is still within 0.01 eV of it, where even the heaviest fitted mass would put it 0.10 eV away. So the band is flatter along that way than the model takes it to be, or has another valley there, and these carriers' values are rough.", "Holes, at Γ: the conductivity mass is 0.46, and α uses ⟨√m⟩² = 0.42, over 3 bands. Summed over the polar modes, α is 1.23, and with a mean phonon of 37 meV the length √(ħ/2mω) is 15.8 Å. The polaron is bound by 45.8 meV, and its mass is 0.57. By direction and band, the masses run from about 0.18 to 0.61 or more, so one mass stands for them only roughly.", "With so narrow a calculated gap, ε∞ and a light band's mass can be far off, and the polarons' values with them.", "The remaining notes are on the crystal's structure and ground state.", "Without spin–orbit coupling, a narrow gap in r²SCAN of a compound of Sb, Te, Hg or Tl can be too wide as well as too narrow."]}, "run_times": {"this_property": ["r²SCAN DFPT Γ-point phonons, permittivity and Born charges with their ground state (7 atoms, 147 k-points, further k-points of its own for the field's response): 23 s on 16 vCPUs (AMD EPYC).", "r²SCAN DFPT Γ-point phonons with their ground state (7 atoms, 512 k-points): 59 s on 16 vCPUs (Intel Xeon).", "r²SCAN single point with band energies (7 atoms, 147 k-points, bands at 49 k-points): 14 s on 4 vCPUs (Intel Xeon).", "Together these used 23 vCPU-minutes."]}}